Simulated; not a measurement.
{"formula": "CaAl4O7", "space_group": "C2/c", "property": "lattice thermal conductivity", "of": {"temperature_K": 300}, "method": {"name": "the phonons' Boltzmann equation with three-phonon, four-phonon and isotope scattering, and wave-like tunnelling between branches, on forces from r²SCAN", "program": "The DFT code, phono3py 4.13 and FourPhonon 1.3, with our own scripts for the force constants", "known_error": "In our test of r²SCAN near 300 K on 44 crystals that are bonded in three dimensions, it lay typically 13% above single crystals' measured values and 50% above polycrystals', and one in ten was off by a factor of 2."}, "notes": ["The conductivity is a mean over directions, for the perfect lattice as it is at 0 K, whether or not that survives to this temperature.", "The force constants were fitted to the forces in 70 randomly displaced supercells, with Born charges found by perturbation theory with r²SCAN.", "The strongest bonds set the cubic forces' share, which says little of a loosely held atom.", "The carriers' medians are weighted by the heat that each mode carries, and that of the free path needn't be the product of the other two. These medians follow whichever modes still carry the heat, so more scattering can raise them.", "Branches are counted from the lowest at each wavevector.", "The phonons' mesh has 270 wavevectors, and a listed mode's share of the heat is that of all its equivalent wavevectors together. The modes nearest Γ also stand for the longer waves that the mesh misses, so their shares, and those of the lowest frequencies, depend on the mesh.", "Tunnelling between branches is in the conductivity, and is left out of the shares of the heat and of the medians. Tunnelling isn't calculated again for any figure in grains, with one isotope or without four-phonon scattering.", "The grains' walls are taken to scatter every phonon.", "Wavevectors q are in the reciprocal axes of the conventional cell.", "The remaining notes are on the crystal's structure and ground state.", "The gap in r²SCAN is typically 20 to 30% too narrow, by our tests."], "values": {"conductivity_W_per_m_K": 9.7, "conductivity_by_axis_W_per_m_K": {"a": 8.8, "b": 8.0, "c": 12}, "principal_conductivities_W_per_m_K": [8.0, 8.8, 12], "isotopically_pure_conductivity_W_per_m_K": 9.7, "conductivity_in_100_nm_grains_W_per_m_K": 6.4, "lattice_thermal_diffusivity_mm2_per_s": 4.3, "isochoric_heat_capacity_MJ_per_m3_K": 2.22, "heat_carriers": {"median_free_path_nm": 41, "median_speed_km_per_s": 3.7, "median_lifetime_ps": 9.0, "percent_of_heat_capacity_that_carries_half_the_heat": 0.95}, "frequency_below_which_heat_is_carried_cm-1": {"50%": 84, "90%": 288}, "percent_of_heat_by_frequency_cm-1": {"0 to 50": 20, "50 to 100": 42, "100 to 150": 14, "150 to 200": 7, "200 to 250": 5, "250 to 300": 4, "300 to 350": 3, "350 to 400": 2, "over 400": 5}, "percent_of_heat_by_branch": {"1": 18, "2": 33, "3": 16, "4": 3, "5": 3, "6": 2, "7 to 72": 25}, "modes_that_carry_the_most_heat": [{"branch": 2, "at": "q = (0, 1/5, 0)", "equivalent_wavevectors": 2, "frequency_cm-1": 36, "speed_km_per_s": 4.6, "lifetime_ps": 110, "percent_of_heat": 4.9}, {"branch": 2, "at": "q = (0, 0, 1/9)", "equivalent_wavevectors": 2, "frequency_cm-1": 33, "speed_km_per_s": 4.7, "lifetime_ps": 100, "percent_of_heat": 4.1}, {"branch": 2, "at": "q = (1/3, 0, 0)", "equivalent_wavevectors": 2, "frequency_cm-1": 35, "speed_km_per_s": 4.0, "lifetime_ps": 83, "percent_of_heat": 3.3}, {"branch": 3, "at": "q = (0, 1/5, 0)", "equivalent_wavevectors": 2, "frequency_cm-1": 64, "speed_km_per_s": 8.4, "lifetime_ps": 18, "percent_of_heat": 2.5}, {"branch": 1, "at": "q = (1/3, 0, −1/9)", "equivalent_wavevectors": 2, "frequency_cm-1": 33, "speed_km_per_s": 3.5, "lifetime_ps": 79, "percent_of_heat": 2.2}, {"branch": 3, "at": "q = (1/3, 0, 0)", "equivalent_wavevectors": 2, "frequency_cm-1": 74, "speed_km_per_s": 8.0, "lifetime_ps": 14, "percent_of_heat": 2.1}, {"branch": 2, "at": "q = (1/3, 1/5, 0)", "equivalent_wavevectors": 4, "frequency_cm-1": 52, "speed_km_per_s": 4.3, "lifetime_ps": 28, "percent_of_heat": 2.0}, {"branch": 3, "at": "q = (1/3, 1/5, 0)", "equivalent_wavevectors": 4, "frequency_cm-1": 91, "speed_km_per_s": 7.0, "lifetime_ps": 11, "percent_of_heat": 2.0}], "heat_capacity_weighted_anharmonic_linewidth_percent_of_frequency": 1.2, "cubic_forces_at_classical_thermal_displacements_percent_of_harmonic": 14, "four_phonon_percent_of_heat_carrying_phonons_scattering": 7, "tunnelling_percent_of_conductivity": 7}, "structure": {"cell": {"a": 12.855, "b": 8.876, "c": 5.449, "beta": 106.51}, "sites": [["Ca", "4e", 0, 0.1937, 0.25], ["Al", "8f", 0.1204, 0.4405, 0.7442], ["Al", "8f", 0.1632, 0.0861, 0.8038], ["O", "4e", 0, 0.4681, 0.25], ["O", "8f", 0.1152, 0.0532, 0.0689], ["O", "8f", 0.1185, 0.2549, 0.6489], ["O", "8f", 0.1929, 0.4436, 0.0808]], "relaxed_in": "r²SCAN", "starting_structure": "a measured one from the Crystallography Open Database"}, "ground_state": {"method": "r²SCAN", "program": "dft", "energy_above_hull_meV_per_atom": 3, "magnetic_order": "none"}, "notes_on_the_results": {"notes": ["The direction of the lowest principal value lies along b.", "The conductivity would be 7% higher without four-phonon scattering, and 2% lower in the relaxation-time approximation.", "Our own correction for the longest sound waves, which phono3py's mesh samples poorly, gives 14% of the conductivity.", "A separate calculation of its harmonic spectrum, by frozen waves, found no imaginary mode at its own wavevectors."]}, "run_times": {"this_property": ["Drawing of randomly displaced supercells: 3 s on 4 vCPUs (AMD EPYC).", "r²SCAN single point, 72 runs: from 6 s (72 atoms, 4 k-points) to 23 s (120 atoms, 2×2×2 k-mesh) on 16 vCPUs (AMD EPYC), summing to 13 min.", "r²SCAN single point, 2 runs (96 atoms, 2 k-points): 16 s each on 4 vCPUs (AMD EPYC).", "r²SCAN DFPT permittivity and Born charges with their ground state (24 atoms, 36 k-points, 36-point k-mesh for the density and further k-points of its own for the field's response): 15 s on 16 vCPUs (AMD EPYC).", "phono3py and FourPhonon, phonon Boltzmann transport with three-phonon scattering and randomly sampled four-phonon processes, after a fit of force constants to given forces (24 atoms, 270 three-phonon q-points): 8.9 min on 16 vCPUs (AMD EPYC).", "Together these used 5.9 vCPU-hours."]}}